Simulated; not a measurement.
{"formula": "Cs3NpF6", "space_group": "C2/m", "property": "band gap", "method": {"name": "HSE06, without phonons or spin–orbit coupling", "program": "dft", "known_error": "We have no test on such magnets, and in our tests on four magnetic dioxides of actinides HSE06 missed the measured gap by 0.3 eV on average."}, "notes": ["Spin–orbit coupling, which is left out, splits a partly filled f shell, and may change this gap markedly.", "Coordinates of k are in the reciprocal axes of the conventional cell.", "The remaining notes are on the crystal's structure and ground state.", "A partly filled 5f shell has several states in r²SCAN, and a calculation can end in one that is up to 0.1 eV per atom above the lowest, with another gap and another ranking of the magnetic orders.", "The ground state's moments on neptunium are the spins alone, without the orbital moments that spin–orbit coupling brings. The real moments on neptunium, and their order, may be quite different, or they may vanish.", "r²SCAN puts the filled 5f levels of neptunium too high and the empty ones too low, so the real gap may be much wider than r²SCAN's, as it was by 1.5 to 2 eV in our tests of three dioxides.", "r²SCAN can choose the wrong magnetic order, or give one to a crystal that really has none."], "caution": "The crystal's structure or ground state is in some doubt; see the notes after the results.", "values": {"band_gap_eV": 2.25, "gap_type": "direct", "valence_top_at": "Γ", "conduction_bottom_at": "Γ", "least_direct_gap_eV": 2.25, "band_gap_with_spin_orbit_eV": null}, "structure": {"cell": {"a": 12.188, "b": 7.003, "c": 7.183, "beta": 124.2}, "sites": [["Cs", "2a", 0, 0, 0], ["Cs", "4i", 0.2475, 0, 0.7274], ["Np", "2d", 0, 0.5, 0.5], ["F", "4i", 0.2873, 0, 0.1758], ["F", "8j", 0.0706, 0.2735, 0.355]], "relaxed_in": "r²SCAN", "starting_structure": "a calculated one from the Alexandria database"}, "ground_state": {"method": "r²SCAN", "program": "dft", "energy_above_hull_meV_per_atom": 13, "band_gap_eV": 0.98, "band_gap_with_spin_orbit_eV": 0.67, "magnetic_order": "ferromagnetic", "kind_of_order_is_decided_in_this_method": false}, "notes_on_the_results": {"notes": ["Both edges belong to the majority spin.", "The valence bands are as high at the zone-boundary point k = (1, 0, 0), to within 0.01 eV.", "HSE06 with spin–orbit coupling isn't set up here for magnets. The change that the coupling makes in r²SCAN would leave a gap of 1.95 eV, but what it does to this partly filled shell there needn't hold in HSE06.", "The remaining notes are on the crystal's structure and ground state.", "The magnetic order is undecided, since the lowest states are too close to rank with confidence. The spins lie 7.0 Å or more apart and hardly couple, so they would be paramagnetic at all but the lowest temperatures."]}, "run_times": {"this_property": ["HSE06 single point with band energies (10 atoms, 3×3×3 k-mesh, bands at 5 k-points, spin-polarised): 5.7 min on 16 vCPUs (Intel Xeon).", "PBEsol+U single point, 2 runs (10 atoms, 2×2×2 k-mesh, spin-polarised): 10 to 16 s each on 4 vCPUs (Intel Xeon).", "PBEsol+U search for the lowest filling of the orbitals (10 atoms, 2×2×2 k-mesh, spin-polarised, light settings): 16 s on 4 vCPUs (Intel Xeon).", "HSE06 single point with band energies, with its SCF unconverged, 2 runs (10 atoms, 3×3×3 k-mesh, bands at 5 k-points, spin-polarised): 91 s to 2.4 min each on 16 vCPUs (Intel Xeon).", "Together these used 2.6 vCPU-hours."]}}